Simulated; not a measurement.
{"formula": "C9H12BIO5", "space_group": "P-1", "property": "spin–orbit splittings at the band edges", "method": {"name": "r²SCAN with spin–orbit coupling", "program": "dft", "known_error": "In our tests on 11 semiconductors with no atom heavier than tellurium, r²SCAN's split-off energies were typically 5% under the measured ones (in Carrier and Wei, arXiv:cond-mat/0403409), while its gaps are usually too narrow, and its spin splittings have had only one test against measurement (Sakano et al., arXiv:1205.3005)."}, "notes": ["The bands, and so the gap, were made self-consistent with spin–orbit coupling, with no atom moved.", "The crystal has an inversion, which with time reversal keeps every level twofold, so no band's spins are split.", "Coordinates of k are in the reciprocal axes of the conventional cell.", "The remaining notes are on the crystal's structure and ground state.", "In a crystal of molecules, the gap in r²SCAN+rVV10 was typically 35 to 45% narrower than by G₀W₀ in our tests."], "values": {"r²SCAN_gap_without_the_coupling_eV": 3.58, "r²SCAN_gap_with_the_coupling_eV": 3.54, "valence_top_at": "Γ", "conduction_bottom_at": "near k = (0.08, −0.08, 0.17)", "valence_spin_splitting_meV": 0, "valence_spin_splitting_coefficient_α_eV_Å": 0, "conduction_spin_splitting_meV": 0, "conduction_spin_splitting_coefficient_α_eV_Å": 0}, "structure": {"cell": {"a": 7.189, "b": 9.315, "c": 9.596, "alpha": 61.56, "beta": 78.19, "gamma": 88.72}, "sites": [["C", "2i", 0.0209, 0.2801, 0.3408], ["C", "2i", 0.0637, 0.7102, 0.9347], ["C", "2i", 0.1165, 0.2507, 0.1002], ["C", "2i", 0.1601, 0.2473, 0.2369], ["C", "2i", 0.1566, 0.6736, 0.6949], ["C", "2i", 0.1963, 0.6704, 0.8337], ["C", "2i", 0.2369, 0.0895, 0.9731], ["C", "2i", 0.2737, 0.6701, 0.1095], ["C", "2i", 0.3828, 0.0548, 0.3272], ["H", "2i", 0.1259, 0.1035, 0.9066], ["H", "2i", 0.2008, 0.9794, 0.0917], ["H", "2i", 0.2665, 0.6782, 0.2198], ["H", "2i", 0.2899, 0.9818, 0.4471], ["H", "2i", 0.3028, 0.546, 0.1326], ["H", "2i", 0.3285, 0.4014, 0.7996], ["H", "2i", 0.3343, 0.6357, 0.8619], ["H", "2i", 0.3739, 0.0825, 0.9036], ["H", "2i", 0.3627, 0.0048, 0.2488], ["H", "2i", 0.3863, 0.7572, 0.0108], ["H", "2i", 0.4676, 0.6391, 0.3953], ["H", "2i", 0.4689, 0.9479, 0.6628], ["B", "2i", 0.3126, 0.6122, 0.599], ["O", "2i", 0.0906, 0.7077, 0.0712], ["O", "2i", 0.2607, 0.2309, 0.9937], ["O", "2i", 0.3411, 0.2234, 0.2603], ["O", "2i", 0.3888, 0.4671, 0.6844], ["O", "2i", 0.3771, 0.6981, 0.4364], ["I", "2i", 0.1009, 0.2645, 0.5465]], "relaxed_in": "r²SCAN+rVV10", "starting_structure": "a measured one from the Crystallography Open Database"}, "ground_state": {"method": "r²SCAN+rVV10", "program": "dft", "energy_above_hull_meV_per_atom": 272, "magnetic_order": "none"}, "notes_on_the_results": {"notes": ["Without the coupling, neither edge is a threefold level that lies clear of the other bands, so no split-off energy is given.", "The remaining notes are on the crystal's structure and ground state.", "Its volume ends 6% smaller than in the measured structure from which it began. The calculation leaves out thermal and zero-point expansion."]}, "run_times": {"this_property": ["r²SCAN single point, 2 runs (56 atoms): 11 s (24 k-points) and 52 s (80 k-points) on 16 vCPUs (Intel Xeon).", "r²SCAN single point with band energies, 2 runs (56 atoms, 24 k-points): 31 s (bands at 46 k-points) and 45 s (bands at 107 k-points) on 16 vCPUs (Intel Xeon).", "r²SCAN+SOC single point with band energies (56 atoms, 24 k-points, with a search for the band edges over many further k-points): 21 s on 16 vCPUs (AMD EPYC).", "Together these used 43 vCPU-minutes."]}}